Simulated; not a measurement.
{"formula": "LaPI", "space_group": "C2/m", "property": "electric field gradients and quadrupole couplings", "method": {"name": "r²SCAN+rVV10", "program": "dft", "known_error": "In our tests on 74 crystals, 83 quadrupole couplings of various elements lay typically 10% from the measured ones, and within 25% four times in five, though small ones can be far off."}, "notes": ["The gradients are for atoms at rest. Vzz is the tensor's principal value of largest size. A coupling is the size of eQVzz/h, for the isotope's tabulated quadrupole moment Q (Stone, IAEA, INDC(NDS)-0833, 2021).", "Spin–orbit coupling is left out, which can move the gradients at and beside I. In our tests it moved some heavy elements' by next to nothing, and Bi's in Bi₂Se₃ by over half.", "The remaining notes are on the crystal's structure and ground state.", "The gap in r²SCAN+rVV10 is typically 20 to 30% too narrow, by our tests."], "values": {"sites": {"La": {"Vzz_1e21_V_per_m2": 5.73, "asymmetry": 0.23, "isotope": "139La", "quadrupole_coupling_size_MHz": 28.6, "highest_NQR_line_MHz": 6.08}, "P": {"Vzz_1e21_V_per_m2": 10.2, "asymmetry": 0.25}, "I": {"Vzz_1e21_V_per_m2": 3.0, "asymmetry": 0.74, "Vzz_axis": "along b", "isotope": "127I", "quadrupole_coupling_size_MHz": 49.9, "highest_NQR_line_MHz": 13.8}}}, "structure": {"cell": {"a": 7.808, "b": 4.956, "c": 11.431, "beta": 107.02}, "sites": [["La", "4i", 0.1678, 0, 0.3299], ["P", "4i", 0.4409, 0, 0.5761], ["I", "4i", 0.2574, 0, 0.8507]], "relaxed_in": "r²SCAN+rVV10", "starting_structure": "a calculated one from the Alexandria database"}, "ground_state": {"method": "r²SCAN+rVV10", "program": "dft", "energy_above_hull_meV_per_atom": 70, "magnetic_order": "none"}, "notes_on_the_results": {"notes": ["By Löwdin's projections, I's p orbital along the axis of Vzz holds 1.77 electrons, and the two across it 1.78 each on average. These counts move charge from anions to cations, so they compare only between sites with like neighbours, and to about 0.03 electron. In our tests an imbalance of under 0.2 electron followed the gradient poorly."]}, "run_times": {"this_property": ["r²SCAN+rVV10 single point with electric field gradients (6 atoms, 192 k-points): 38 s on 4 vCPUs (Intel Xeon).", "r²SCAN+rVV10 single point (6 atoms, 192 k-points): 40 s on 4 vCPUs (Intel Xeon).", "Together these used 5.2 vCPU-minutes."]}}